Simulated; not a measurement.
{"formula": "MgBrCl", "space_group": "P2_1/m", "property": "effective masses", "method": {"name": "r²SCAN+rVV10 without spin–orbit coupling or phonons, as the bare bands' conductivity masses, averaged over each edge's carriers at 300 K", "program": "The DFT code and BoltzTraP2 26.3.1", "known_error": "In our tests against HSE06 with spin–orbit coupling, r²SCAN's mean masses were 8% off for the electrons of 12 semiconductors and 13% off for the holes of nine, which were mostly too light."}, "notes": ["The layers lie in the ab plane.", "A carrier's mass is the harmonic mean over directions.", "The distance to the next band is the least at one k-point, among the states within 0.1 eV of the edge.", "Values are capped at 50 mₑ. A heavier mass is only rough, and the interpolation's noise can make it far too light.", "The remaining notes are on the crystal's structure and ground state.", "The gap of a halide in r²SCAN+rVV10 is typically 25 to 35% too narrow, by our tests."], "structure": {"cell": {"a": 6.446, "b": 3.73, "c": 6.132, "beta": 91.36}, "sites": [["Mg", "2e", 0.2437, 0.25, 0.0037], ["Br", "2e", 0.59, 0.25, 0.2472], ["Cl", "2e", 0.9129, 0.25, 0.7797]], "relaxed_in": "r²SCAN+rVV10", "starting_structure": "a calculated one from the Alexandria database"}, "values": {"electron_mass_mₑ": 0.34, "electron_masses_by_direction_mₑ": {"along b": 0.32, "along a": 0.32, "normal to the ab plane": 0.4}, "electron_mass_within_layers_mₑ": 0.32, "electron_density_of_states_mass_mₑ": 0.34, "effective_density_of_conduction_states_at_300_K_per_cm3": 4.9e+18, "conduction_bottom_at": "Γ", "distance_to_the_next_conduction_band_eV": 0.92, "hole_mass_mₑ": 1.6, "hole_masses_by_direction_mₑ": {"along b": 0.65, "along c": 2.7, "along a": "over 50"}, "hole_mass_within_layers_mₑ": 1.3, "hole_density_of_states_mass_mₑ": 3.6, "effective_density_of_valence_states_at_300_K_per_cm3": 1.7e+20, "valence_top_at": "Γ", "distance_to_the_next_valence_band_eV": 0.0}, "ground_state": {"method": "r²SCAN+rVV10", "program": "dft", "energy_above_hull_meV_per_atom": 6, "magnetic_order": "none"}, "notes_on_the_results": {"notes": ["Holes, whose edge lies at Γ: 0.65 mₑ along b, 2.73 along c and 72 along a, with a harmonic mean of 1.57. Within the layers the mass runs from 0.65 mₑ along b to 71 along a, with a harmonic mean of 1.30, or 1.29 with the heavier counted as 50. Their density-of-states mass, with all bands and valleys, is 3.58 mₑ. At the edge's own wavevector, the next band lies 0.08 eV lower. Among the states within 0.1 eV of the edge, that vertical distance falls to zero."]}, "run_times": {"this_property": ["r²SCAN+rVV10 single point with band energies, 2 runs (6 atoms, 60 k-points): 6 s (bands at 1 k-point) and 9 s (bands at 104 k-points) on 4 vCPUs (AMD EPYC).", "r²SCAN+rVV10 single point with band energies, 4 runs (6 atoms, 60 k-points): from 6 s (bands at 282 k-points) to 7 s (bands at 320 k-points) on 16 vCPUs (AMD EPYC), summing to 26 s.", "BoltzTraP2, band interpolation and Boltzmann transport (6 atoms, 4 bands, 611 irreducible k-points): 7 s on 4 vCPUs (AMD EPYC).", "Together these used 8.4 vCPU-minutes."]}}